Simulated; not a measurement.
{"formula": "Ti6PdC4", "space_group": "Cmcm", "property": "plasma frequency and Fermi velocity", "method": {"name": "r²SCAN", "program": "The DFT code and BoltzTraP2 26.3.1", "known_error": "In our tests on 28 metals, its plasma frequencies missed the measured ones by 13% in the median and were mostly too high, most of all in the magnets Fe and FeSn, at 1.7 and 2.6 times the measured."}, "notes": ["BoltzTraP2 interpolated the bands from 408 irreducible k-points. The sums over the Fermi surface are at 300 K, without spin–orbit coupling. The plasma frequency is Drude's, unscreened. All electrons are taken to have one mean free path λ, which isn't calculated. Correlations that make electrons heavier are left out."], "structure": {"cell": {"a": 3.097, "b": 10.343, "c": 16.453}, "sites": [["Ti", "4a", 0, 0, 0], ["Ti", "4c", 0, 0.1478, 0.25], ["Ti", "8f", 0, 0.2756, 0.5765], ["Ti", "8f", 0, 0.4625, 0.1479], ["Pd", "4c", 0, 0.837, 0.25], ["C", "8f", 0, 0.091, 0.1216], ["C", "8f", 0, 0.3612, 0.0394]], "relaxed_in": "r²SCAN", "starting_structure": "a calculated one from the Alexandria database"}, "values": {"plasma_frequency_eV": 2.87, "rms_fermi_velocity_1e5_m_per_s": 3.28, "resistivity_times_mean_free_path_1e-16_ohm_m2": 21.1, "lowest_plasma_frequency_eV": 1.65, "highest_plasma_frequency_eV": 3.95, "resistivity_times_mean_free_path_along_best_axis_1e-16_ohm_m2": 11.5, "resistivity_times_mean_free_path_along_worst_axis_1e-16_ohm_m2": 49.7}, "ground_state": {"method": "r²SCAN", "program": "dft", "energy_above_hull_meV_per_atom": 24, "magnetic_order": "none"}, "notes_on_the_results": {"notes": ["The plasma frequency is 3.95 eV along a, 2.52 along b and 1.65 along c, with a root mean square of 2.87. On their own k-mesh, these sums have 0.35 states per eV and atom at the Fermi level.", "The resistivity times λ is 11.5 × 10⁻¹⁶ Ω m² along a, 28.7 along b and 49.7 along c, with a harmonic mean of 21.1."]}, "run_times": {"this_property": ["r²SCAN single point with band energies, 5 runs (22 atoms, 216 k-points): from 20 s (bands at 72 k-points) to 65 s (bands at 320 k-points) on 16 vCPUs, summing to 3.3 min.", "BoltzTraP2, band interpolation and Boltzmann transport, 3 runs (22 atoms, 11 bands): from 3 s (72 irreducible k-points) to 4 s (408 irreducible k-points) on 4 vCPUs (AMD EPYC), summing to 11 s.", "Together these used 53 vCPU-minutes."]}}